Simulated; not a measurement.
{"formula": "RaUSi2O8", "space_group": "Cmcm", "property": "electric field gradients and quadrupole couplings", "method": {"name": "r²SCAN", "program": "dft", "known_error": "In our tests on 74 crystals, 83 quadrupole couplings of various elements lay typically 10% from the measured ones, and within 25% four times in five, though small ones can be far off."}, "notes": ["The gradients are for atoms at rest. Vzz is the tensor's principal value of largest size. A coupling is the size of eQVzz/h, for the isotope's tabulated quadrupole moment Q (Stone, IAEA, INDC(NDS)-0833, 2021). A site's number counts its element's sites in the structure's order. The gradients are calculated with harder PAW data than usual, which can change the gradients at elements other than U by about a tenth.", "Spin–orbit coupling is left out, which can move the gradients at and beside U. In our tests it moved some heavy elements' by next to nothing, and Bi's in Bi₂Se₃ by over half.", "The remaining notes are on the crystal's structure and ground state.", "Nearly all the compounds of Ra from which the hull is built are copies of like elements' compounds, so a missing competing phase is likelier than usual.", "Where empty 5f levels set the gap, that in r²SCAN can be far narrower than a hybrid functional's, and we haven't tested it against measurement.", "With spin–orbit coupling a gap in r²SCAN is usually too narrow, so it needn't be nearer the real one than the gap without."], "caution": "Some of these results are doubtful; see the notes after them.", "structure": {"cell": {"a": 5.742, "b": 16.644, "c": 7.647}, "sites": [["Ra", "4c", 0, 0.2877, 0.25], ["U", "4c", 0, 0.6201, 0.25], ["Si", "8f", 0, 0.0945, 0.5403], ["O", "4a", 0, 0, 0], ["O", "4c", 0, 0.5117, 0.25], ["O", "4c", 0, 0.7303, 0.25], ["O", "4c", 0, 0.8931, 0.25], ["O", "16h", 0.229, 0.1382, 0.0385]], "relaxed_in": "r²SCAN", "starting_structure": "a guess, made by putting other elements into another crystal's structure, with its cell estimated from like compounds, by learned potentials and a fit to DFT's volumes"}, "values": {"sites": {"Ra": {"Vzz_1e21_V_per_m2": 14.4, "asymmetry": 0.62}, "U": {"Vzz_1e21_V_per_m2": 84.9, "asymmetry": 0.15, "Vzz_axis": "along b (towards a neighbouring O)"}, "Si": {"Vzz_1e21_V_per_m2": 1.46, "asymmetry": 0.52}, "O1": {"Vzz_1e21_V_per_m2": 9.48, "asymmetry": 0.05, "isotope": "17O", "quadrupole_coupling_size_MHz": 5.87, "highest_NQR_line_MHz": 1.76}, "O2": {"Vzz_1e21_V_per_m2": 1.53, "asymmetry": 0.1, "isotope": "17O", "quadrupole_coupling_size_MHz": 0.945, "highest_NQR_line_MHz": 0.283}, "O3": {"Vzz_1e21_V_per_m2": -0.88, "asymmetry": 0.86, "isotope": "17O", "quadrupole_coupling_size_MHz": 0.545, "highest_NQR_line_MHz": 0.147}, "O4": {"Vzz_1e21_V_per_m2": 9.22, "asymmetry": 0.25, "isotope": "17O", "quadrupole_coupling_size_MHz": 5.71, "highest_NQR_line_MHz": 1.69}, "O5": {"Vzz_1e21_V_per_m2": 4.2, "asymmetry": 0.6, "isotope": "17O", "quadrupole_coupling_size_MHz": 2.6, "highest_NQR_line_MHz": 0.735}}}, "ground_state": {"method": "r²SCAN", "program": "dft", "energy_above_hull_meV_per_atom": 0, "magnetic_order": "none"}, "notes_on_the_results": {"notes": ["Where the asymmetry is near 1, Vzz's sign and axis say little."]}, "run_times": {"this_property": ["r²SCAN single point with electric field gradients (24 atoms, 120 k-points, 800 eV cutoff): 44 s on 16 vCPUs (Intel Xeon)."]}}